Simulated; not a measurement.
{"formula": "RbFe2Te3", "space_group": "Cmcm", "property": "core-level shift in X-ray photoemission", "of": {"line": "Te 3d", "reference": "NiTe₂, in space group 164"}, "method": {"name": "r²SCAN without spin–orbit coupling, with a core electron taken out of one atom in a supercell of 48 atoms, and the valence electrons relaxed (ΔSCF). Our own script subtracts the reference crystal's result", "program": "VASP 6.6.1, with our DFT code and pydefect 0.10.1 for a charged supercell's images", "known_error": "Our only tests on magnets were ten lines of Fe, Co, Ni, NiO, Co₃Sn₂S₂, CuBi₂O₄ and VN (to which r²SCAN gives moments), of which divalent Cu's lay 1.5 eV below the measured one, and the others from 0.7 below to 0.4 above, while in ionic oxides without moments most lines were about 1 eV too high."}, "notes": ["The spins were started in the crystal's antiferromagnetic order. The reference, NiTe₂, is calculated with no moments allowed, so any shift includes what the moments themselves do.", "The hole leaves the supercell charged. The screening part includes a correction of +0.14 eV for its periodic images, with the electrons' permittivity of 8.9 to 14.9 that our DFT code gives in PBEsol+U.", "Counted from the valence band's top, as the known error's measurements of such crystals are too, a shift tells as much of that top as of the atom's charge. Counted from the Fermi level, as most spectra are, the line would lie higher by up to that top's real distance from the conduction band. The top is r²SCAN's, whose error differs between kinds of state, so a small shift between two crystals with unlike tops may be the functional's.", "If the valence band's top is mainly of the p states of Te, spin–orbit coupling would raise it, and the shift with it, by tenths of an eV.", "The sites of Te are numbered as the structure lists them, and a value without a site is the mean over its atoms.", "A positive shift is a higher binding energy than the reference's. The initial-state part is from the level's depth in the ground state, and the screening part is positive where the hole is screened less well than in the reference. Satellites, vibrations and surfaces are left out.", "The level's depth is from the crystal's own cell, and the screening part from two runs of the supercell with the same settings, with the hole and without. There the hole's atom is a species of its own, and the others may have softer PAW files.", "The reference was calculated at its measured structure.", "The remaining notes are on the crystal's structure and ground state.", "r²SCAN's large moments can open a gap in a chalcogenide or pnictide of Fe, Co or Ni that is really a metal, as FeSe is, though a real gap may also be over twice as wide.", "r²SCAN+rVV10 can choose the wrong magnetic order, or give one to a crystal that really has none."], "values": {"binding_energy_from_the_valence_band_top_eV": 572.0, "binding_energy_shift_eV": -0.62, "initial_state_part_eV": -1.33, "screening_part_eV": 0.71, "binding_energy_from_the_valence_band_top_by_site_eV": {"Te1": 572.5, "Te2": 571.75}, "binding_energy_shift_by_site_eV": {"Te1": -0.12, "Te2": -0.87}, "initial_state_part_by_site_eV": {"Te1": -0.85, "Te2": -1.58}, "screening_part_by_site_eV": {"Te1": 0.72, "Te2": 0.71}, "counted_from": "the valence band's top", "reference_counted_from": "the Fermi level"}, "structure": {"cell": {"a": 9.967, "b": 12.558, "c": 6.022}, "sites": [["Rb", "4c", 0, 0.1577, 0.25], ["Fe", "8e", 0.3636, 0, 0], ["Te", "4c", 0, 0.6305, 0.25], ["Te", "8g", 0.2223, 0.881, 0.25]], "relaxed_in": "r²SCAN+rVV10", "starting_structure": "a calculated one from the Materials Project"}, "ground_state": {"method": "r²SCAN+rVV10", "program": "our DFT code", "energy_above_hull_meV_per_atom": 0, "magnetic_order": "antiferromagnetic"}, "run_times": {"this_property": ["Our DFT code, PBEsol+U DFPT permittivity and Born charges with their ground state (24 atoms, 50 k-points, further k-points of its own for the field's response, spin-polarised): 5.2 min on 16 vCPUs (AMD EPYC).", "pydefect, image-charge correction: 3 s on 4 vCPUs (Intel Xeon).", "Its runs, timed or not, include those on its reference."]}}